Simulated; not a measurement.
{"material": "amorphous Mg₇₀Zn₃₀", "nominal_atomic_percent": {"Mg": 70.0, "Zn": 30.0}, "how_its_cells_were_made": "The learned potential PET-MAD-S 1.6 cooled 6 melts of about 100 atoms (starting temperature 1100 to 1200 K) at 13 to 14 K/ps, with its pressure corrected to DFT's, to 45% of their starting temperature, and then to 300 K in a few ps. VASP, in r²SCAN at one k-point, without spin, then relaxed each glass's atoms and volume at 0 K. So fast a quench leaves more disorder than a real glass has, and the composition may really crystallise or unmix.", "cell": "Number 5 of 6. One cell's values scatter about the glass's.", "atoms_in_the_cell": {"Mg": 70, "Zn": 30}, "structure": {"method": "A learned potential's quench, relaxed in r²SCAN by VASP.", "cubic_cell_side_angstrom": 12.582, "positions_angstrom": {"Mg": [[10.39, 10.76, 11.67], [3.46, 0.55, 3.21], [4.44, 1.56, 8.02], [11.17, 9.45, 1.84], [0.26, 12.13, 2.49], [6.55, 4.34, 4.58], [5.76, 6.0, 2.34], [4.76, 6.98, 5.13], [7.99, 7.18, 5.26], [1.21, 2.51, 1.36], [12.19, 8.19, 11.6], [3.56, 9.41, 6.59], [11.71, 0.37, 5.21], [2.87, 6.37, 10.91], [0.41, 1.46, 7.79], [7.27, 1.42, 9.42], [11.22, 2.35, 3.06], [4.07, 4.14, 6.51], [9.52, 4.88, 3.38], [0.03, 2.43, 10.73], [1.61, 8.73, 4.01], [6.21, 10.49, 11.33], [0.38, 11.89, 10.44], [11.5, 11.45, 7.75], [5.47, 11.46, 8.56], [7.97, 4.45, 9.33], [9.6, 2.86, 11.16], [9.01, 4.55, 6.45], [0.41, 9.03, 6.73], [10.91, 6.81, 7.08], [6.86, 10.02, 6.3], [11.2, 7.54, 4.17], [3.47, 6.67, 8.09], [8.5, 1.97, 4.74], [6.43, 9.14, 3.42], [9.6, 1.55, 7.64], [5.0, 0.8, 11.23], [1.47, 7.61, 1.23], [1.59, 9.25, 9.57], [5.19, 2.44, 1.5], [5.91, 7.08, 10.57], [8.54, 7.54, 2.16], [8.49, 2.58, 1.62], [0.53, 5.08, 12.1], [0.51, 6.52, 9.08], [1.7, 11.52, 5.06], [7.98, 0.31, 12.23], [10.82, 8.94, 9.16], [0.44, 5.01, 2.86], [11.57, 4.06, 8.14], [10.43, 5.87, 10.45], [1.54, 6.22, 5.77], [8.33, 7.28, 8.33], [9.13, 11.73, 5.71], [5.13, 11.31, 1.36], [2.07, 3.85, 8.76], [2.44, 0.03, 0.12], [8.64, 11.26, 8.81], [2.3, 11.78, 7.92], [3.05, 3.14, 11.65], [9.71, 12.25, 2.77], [11.19, 0.82, 0.27], [8.68, 8.29, 11.47], [3.4, 9.38, 12.24], [10.91, 6.41, 1.03], [3.26, 3.61, 3.72], [8.06, 5.34, 12.53], [8.07, 10.35, 1.24], [6.58, 12.27, 3.84], [5.05, 4.14, 9.49]], "Zn": [[3.33, 11.32, 10.42], [5.25, 1.93, 5.09], [11.11, 3.7, 0.73], [6.81, 2.94, 11.72], [1.02, 3.52, 5.98], [4.3, 9.1, 9.47], [2.48, 10.6, 2.06], [1.08, 1.81, 4.02], [0.66, 10.43, 0.19], [11.03, 2.81, 5.74], [11.67, 5.08, 5.23], [6.92, 0.42, 6.75], [4.44, 12.12, 5.97], [9.11, 9.57, 3.98], [2.73, 1.58, 5.88], [4.17, 6.96, 0.48], [5.22, 4.82, 12.26], [2.46, 1.14, 9.91], [4.19, 10.49, 4.04], [6.41, 5.54, 7.21], [3.99, 8.5, 2.47], [6.23, 8.41, 0.64], [2.95, 4.79, 1.22], [2.93, 6.33, 3.24], [9.89, 9.26, 6.55], [6.94, 9.28, 9.18], [10.41, 0.46, 10.06], [11.58, 10.32, 4.55], [5.74, 7.91, 7.55], [6.77, 2.98, 7.12]]}}, "density": {"method": "The volume that VASP's r²SCAN gave after the learned potential's quench.", "known_error": "Against 31 measured amorphous metals it was 3% high on average, and its root-mean-square error in a change was 9%.", "g_per_cm3": 3.05}, "resistivity": {"method": "Calculated by the Kubo–Greenwood formula, in r²SCAN without spin, by our plane-wave PAW DFT code, at 500 eV on a shifted 3×3×3 mesh. The formula's delta function is broadened to a half-width of 0.1 eV at 1/e of its height. The conductivity is averaged over the axes. The structure is VASP's relaxed one, with no thermal motion, so the temperature enters only by the Fermi function. Spin–orbit coupling, localisation beyond the cell, and a real sample's impurities, voids and surfaces are left out.", "known_error": "It narrowly missed our bar on 93 measured amorphous metals with under 40% of Mn, Fe and Co. It was about 10% low on average, and the root-mean-square error of the logarithm was 26% (32% among films), against 53% for one constant. By a split made afterwards, the 71 that are based on transition metals give 21% against 28%, with 83% of clearly different pairs in the right order, where our bar is 85%. All ten that measure over 300 µΩ cm came out at 0.4 to 0.7 of that. Only one of the 93 held nitrogen, and none was a boride or phosphide of an early transition metal.", "cautions": ["Some of these results are doubtful; see the notes after them."], "at_300_k_microohm_cm": 57.0, "at_other_broadenings_microohm_cm": {"0.05 eV": 66.6, "0.2 eV": 50.9, "0.4 eV": 54.3}, "notes_on_the_results": {"cautions": ["In this cell, Bragg reflections are stronger than in most of our glasses, and such partial order can lower the resistivity.", "In this cell, the program found no broadening at which the conductivity is level at 300 K.", "Among the 16 checked alloys that were calculated at under 100 µΩ cm, one constant did nearly as well as this method (27% against 24%), and so good a conductor can need a larger cell."]}}, "density_of_states": {"method": "Our sums over the same levels, in r²SCAN without spin, by our plane-wave PAW DFT code, each broadened by exp(−x²/s²) with s = 0.15 eV, and counting both spins.", "known_error": "It wasn't checked against measurements. A measured Sommerfeld coefficient is larger than the bare one, by the electrons' coupling to vibrations and spins.", "at_the_fermi_level_per_ev_and_atom": 0.34}, "run_times": ["r²SCAN ground state and Kubo–Greenwood sums in our DFT code (100 atoms): 215 s on 16 vCPUs (AMD EPYC)."]}